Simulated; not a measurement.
{"formula": "Zn2AuInS4", "space_group": "I-42m", "property": "relaxed structure and formation energy", "method": {"name": "r²SCAN", "program": "dft", "known_error": "On compounds other than oxides and halides in our tests, it missed measured formation enthalpies by 0.06 eV per atom and volumes by 1.6% on average. Its competing phases and elements may have used any of our builds. Put on one zero, their energies agreed within 0.13 meV per atom in nine of ten, but about one magnetic run in fifty ended in another state."}, "notes": ["A learned potential took the relaxation's first steps, and DFT finished it. No distortion of lower symmetry was looked for, except any that an order of spins or orbitals brings, so the crystal may be unstable against one.", "The values with spin–orbit coupling rest on a further run, with no atom moved. All the others leave it out.", "The hull is built from a list of measured and predicted phases of these elements, in the same method. Most of those were relaxed by a learned potential and then loosely by DFT, which in a few left the potential's cell as it was.", "In our tests the cohesive energies of 22 transition metals missed by 0.4 eV per atom on average, and a compound carries its elements' errors in proportion.", "The formation energy is relative to hcp Zn, fcc Au, tetragonal In and orthorhombic S₈.", "Our list of phases has no other structure of this formula, so none was compared."], "structure": {"cell": {"a": 5.559, "c": 11.249}, "sites": [["Zn", "4d", 0, 0.5, 0.25], ["Au", "2a", 0, 0, 0], ["In", "2b", 0, 0, 0.5], ["S", "8i", 0.2479, 0.2479, 0.3644]], "relaxed_in": "r²SCAN", "before_relaxation": {"source": "a calculated one from the Alexandria database", "space_group": "I-42m", "cell": {"a": 5.618, "c": 11.34}, "sites": [["Zn", "4d", 0, 0.5, 0.25], ["Au", "2a", 0, 0, 0], ["In", "2b", 0, 0, 0.5], ["S", "8i", 0.2484, 0.2484, 0.3648]]}}, "values": {"formation_energy_eV_per_atom": -0.673, "energy_above_hull_meV_per_atom": 85, "cohesive_energy_eV_per_atom": 3.25, "band_gap_eV": 0.96, "gap_is_direct": true, "least_direct_gap_eV": 0.96, "density_g_per_cm3": 5.45, "volume_Å3_per_atom": 21.72, "magnetic_order": "none", "formation_energy_with_spin_orbit_eV_per_atom": -0.669, "band_gap_with_spin_orbit_eV": 0.86, "least_direct_gap_with_spin_orbit_eV": 0.86, "dimensions_of_bonding": 3, "is_polar": false, "nearest_neighbours_Å": {"Zn–S": 2.35, "In–S": 2.47, "Au–S": 2.5}, "neighbours": {"Zn": "4 S at 2.35 Å [ZnS₄ tetrahedron, angles 107 to 114°]", "Au": "4 S at 2.50 Å [AuS₄ tetrahedron, angles 105 to 112°]", "In": "4 S at 2.47 Å [InS₄ tetrahedron, angles 104 to 112°]", "S": "2 Zn at 2.35 Å, 1 In at 2.47 Å and 1 Au at 2.50 Å"}, "shortest_distances_of_other_pairs_Å": {"Zn–Zn": 3.93, "Au–In": 3.93, "Zn–Au": 3.95, "Zn–In": 3.95}, "lowest_mixture_of_other_formulas": [{"formula": "ZnS", "space_group": "F-43m", "share_of_atoms": 0.5, "formation_energy_eV_per_atom": -0.982, "structure_is_from": "the Materials Project"}, {"formula": "AuInS2", "space_group": "R-3m", "share_of_atoms": 0.5, "formation_energy_eV_per_atom": -0.534, "structure_is_from": "OQMD"}], "energy_above_that_mixture_meV_per_atom": 85}, "notes_on_the_results": {"notes": ["Through its 4 S, Zn shares corners with 4 Zn (Zn–S–Zn 114°), 4 Au and 4 In. Through its 4 S, Au shares corners with 8 Zn and 4 In. Through its 4 S, In shares corners with 8 Zn and 4 Au.", "No moments survive from a start with parallel spins.", "The band gap is direct, at Γ.", "At its size, the gap in r²SCAN is typically 20 to 40% too narrow, by our tests, and can be under half the real one."]}, "run_times": {"relaxation_and_ground_state": ["The learned potential PET-MAD, first guess at the structure, which DFT may not use (8 atoms): 14 s on 4 vCPUs (AMD EPYC).", "r²SCAN single point, 4 runs (8 atoms): from 7 s (75 k-points) to 23 s (256 k-points) on 4 vCPUs, summing to 51 s.", "r²SCAN relaxation (8 atoms, 147 k-points, 4 steps): 11 s on 4 vCPUs (AMD EPYC).", "r²SCAN single point with band energies, 2 runs (8 atoms, 147 k-points): 9 s (bands at 3 k-points) and 18 s (bands at 90 k-points) on 4 vCPUs (AMD EPYC).", "r²SCAN+SOC single point with band energies (8 atoms, 75 k-points, bands at 8 k-points): 16 s on 4 vCPUs (AMD EPYC).", "Together these used 7.9 vCPU-minutes."]}}